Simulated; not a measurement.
{"formula": "Pb3O4", "space_group": "P4_2/mbc", "property": "an insulator's gap by GW with its levels iterated, and r²SCAN's screening held", "method": {"name": "evGW₀, starting from the crystal as relaxed in r²SCAN", "program": "VASP 6.6.1; our DFT code", "as_run": ["evGW₀, by VASP on top of our DFT code's G₀W₀, on the structure that r²SCAN relaxed in our DFT code, without spin–orbit coupling or phonons. The levels in G are iterated, while the orbitals and the screening stay r²SCAN's."], "by_quantity": ["band gap, least direct gap: evGW₀"], "in_general": "The quasiparticle levels are put back into the Green's function until they reproduce themselves, while the orbitals and the screening stay r²SCAN's. That suits s and p semiconductors, and fails where r²SCAN's bands are poor. Spin–orbit coupling and phonons are left out. On nine simple solids it missed measured gaps, with phonons' effect removed, by 0.1 eV on average and 0.4 at worst. Our DFT code calculates the first step and VASP the further cycles. Our own scripts extrapolate the first step in plane waves and k-points, add the cycles' change, and interpolate onto denser bands."}, "notes": ["evGW₀, by VASP on top of our DFT code's G₀W₀, on the structure that r²SCAN relaxed in our DFT code, without spin–orbit coupling or phonons. The levels in G are iterated, while the orbitals and the screening stay r²SCAN's."], "structure": {"cell": {"a": 8.902, "c": 6.631}, "sites": [["Pb", "4d", 0, 0.5, 0.25], ["Pb", "8h", 0.1453, 0.1641, 0], ["O", "8g", 0.3289, 0.8289, 0.25], ["O", "8h", 0.0945, 0.6342, 0]], "relaxed_in": "r²SCAN", "starting_structure": "a measured one from the Crystallography Open Database"}, "values": {"band_gap_by_evGW₀_in_eV": 2.64, "least_direct_gap_by_evGW₀_in_eV": 2.71}, "notes_on_the_results": {"notes": ["Band gap by evGW₀: 2.64 eV, indirect, from M to Γ. The least direct gap is 2.71 eV, at Γ.", "Between the two edge states r²SCAN gives a gap of 1.52 eV, one step of GW from it gives 2.51 and evGW₀ gives 2.64.", "One step keeps only the share Z of the correction, 0.76 at the top and 0.79 at the bottom, and iterating the levels restores part of the rest.", "Convergence: the first step is our DFT code's, extrapolated in its k-mesh and basis, with a remainder that is fitted to higher cutoffs in small cells. What the cycles add to it is VASP's, on 4 k-points with the screening cut off at 100 eV. The numerical error is about ±0.08 eV, its largest part from the first step's extrapolations.", "Spin–orbit coupling narrows r²SCAN's gap by 0.04 eV, which isn't included."], "on_the_method": {"caveats": ["The numerical error is about ±0.08 eV, its largest part from the first step's extrapolations."], "uncertainty_of_the_calculation": {"band gap": "0.08 eV"}}}, "run_times": {"this_calculation": ["Our DFT code, G₀W₀@r²SCAN quasiparticle energies with their ground state, 3 runs (28 atoms): from 24 s (8 k-points, 1,325 bands, 100 eV screening cutoff) to 94 s (2 k-points, 2,709 bands, 165 eV screening cutoff) on 16 vCPUs, summing to 2.6 min.", "Our DFT code, G₀W₀@r²SCAN quasiparticle energies with their ground state, 2 runs (28 atoms, 2 k-points): 30 s (1,325 bands, 100 eV screening cutoff) and 75 s (1,464 bands, 105 eV screening cutoff) on 4 vCPUs (AMD EPYC).", "Our DFT code, G₀W₀@r²SCAN quasiparticle energies with their ground state (28 atoms, 2 k-points, 5,182 bands, 260 eV screening cutoff): 4.1 min on 60 vCPUs (Intel Xeon).", "Our DFT code, r²SCAN single point with band energies (28 atoms, 16 k-points, bands at 2 k-points): 15 s on 4 vCPUs (Intel Xeon 6975P-C).", "Our DFT code, r²SCAN+SOC single point with band energies (28 atoms, 16 k-points, with a search for the band edges over many further k-points): 21 s on 16 vCPUs (AMD EPYC)."]}}